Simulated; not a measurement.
{"formula": "ScIn3F6", "space_group": "I4/m", "property": "orbital make-up of the electronic states", "method": {"name": "r²SCAN, with Löwdin's projections of the states", "program": "our DFT code", "known_error": "In our tests on 61 crystals, our DFT code and VASP agreed within 0.05 eV on a centre and 1 point on a share nine times in ten, but another choice of orbitals often changes a share by 10 to 60% of itself, and typically moves a centre by 0.1 eV, or by 0.3 for an early metal's d and 0.7 for a metal's p."}, "notes": ["Our DFT code projects the states on free atoms' orbitals, made orthogonal by Löwdin's method, and our own script averages over energy, so counts and shares are approximate.", "A shell's centre is the mean energy of the middle 80% of its filled states, over all its element's atoms, and its marks are the means around their 10% and 90% points. Its count includes its share of the bonds, so a formally empty shell has one too.", "What a shell has below the lowest energy that is counted, as in the 2s bands of N, O and F, is left out, so its count can be short.", "Energies are from the valence-band top, and states are counted down to −12 eV, or −17 for In 5s. A shell may have gaps between its marks, so its centre is a mean and needn't be a level. Weight in a distant band can pull a mark far out, and the centre too.", "The shares of the highest filled and the lowest empty state are means over any states that are degenerate with them. Those within 0.3 eV can differ, since a flatter band nearby can outweigh that state.", "The rest of the states lies in shells that aren't named, such as most elements' outer s, or in no orbital, as between the atoms. Most metals' empty p shells aren't projected on, so their neighbours' counts and shares take in part of that weight.", "The d shell of Sc is wide enough to take in part of the neighbours' states, so its weight in the filled states can be too high.", "These states are calculated without spin–orbit coupling, which would split In 5p.", "The remaining notes are on the crystal's structure and ground state.", "The gap of a halide in r²SCAN is typically 25 to 35% too narrow, by our tests."], "structure": {"cell": {"a": 6.32, "c": 9.239}, "sites": [["Sc", "2a", 0, 0, 0], ["In", "2b", 0, 0, 0.5], ["In", "4d", 0, 0.5, 0.25], ["F", "4e", 0, 0, 0.2183], ["F", "8h", 0.1264, 0.2941, 0]], "relaxed_in": "r²SCAN", "starting_structure": "a calculated one from the Open Quantum Materials Database"}, "values": {"filled_shells": {"Sc 3d": {"electrons_per_atom": 1.0, "centre_eV": -5.11, "lower_mark_eV": -5.7, "upper_mark_eV": -3.3}, "In 5s": {"electrons_per_atom": 1.8, "centre_eV": -2.06, "lower_mark_eV": -5.6, "upper_mark_eV": -0.3}, "In 5p": {"electrons_per_atom": 0.5, "centre_eV": -4.33, "lower_mark_eV": -5.6, "upper_mark_eV": -1.1}, "F 2p": {"electrons_per_atom": 5.6, "centre_eV": -4.4, "lower_mark_eV": -5.4, "upper_mark_eV": -3.3}}, "shares_within_0.3_eV_of_the_valence_band_top_percent": {"In 5s": 74, "F 2p": 21, "In 5p": 3, "Sc 3d": 1, "the rest": 2}, "shares_within_0.3_eV_of_the_conduction_band_bottom_percent": {"In 5p": 84, "F 2p": 5, "In 5s": 2, "Sc 3d": 1, "the rest": 9}, "shares_of_the_highest_filled_state_percent": {"In 5s": 82, "F 2p": 17, "the rest": 1}, "shares_of_the_lowest_empty_state_percent": {"In 5p": 85, "F 2p": 4, "Sc 3d": 2, "the rest": 9}}, "ground_state": {"method": "r²SCAN", "program": "our DFT code", "energy_above_hull_meV_per_atom": 119, "magnetic_order": "none"}, "run_times": {"this_property": ["Our DFT code, r²SCAN single point with density of states (10 atoms, 6×6×6 k-mesh, 12×12×12 k-mesh for the density of states): 16 s on 16 vCPUs (AMD EPYC)."]}}